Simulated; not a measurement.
{"material": "amorphous Zr₃₇La₃₄Al₂₉ oxide", "family": "amorphous high-κ oxides", "design": {"base": "Al", "second": "Zr", "second_percent": 37, "third": "La", "third_percent": 34, "fourth": null, "fourth_percent": 0, "nitrogen": 0}, "nominal_atomic_percent": {"Al": 10.8, "La": 12.66, "O": 62.76, "Zr": 13.78}, "method": "One cell of this glass, which learned potentials quenched from the melt and DFT then relaxed. One cell's values scatter about the glass's. Springs kept the hot anions from pairing. So fast a quench leaves more disorder than a real glass has, and the composition may really crystallise or unmix. VASP then calculated the cells in r²SCAN+rVV10 at one k-point, without spin. A cell counts as relaxed if no force is over 0.15 eV/Å. A learned potential proposes how the ions follow a strain or a field, and directions in which it slides are pinned. That can leave one cell's modulus a fifth too high. The moduli are Voigt's averages, an upper bound. Neighbours are counted within 1.32 times the cation's usual distance to its three nearest anions, and their means are over the cations. The mean bond length averages each kind of bond's median. The formation energy is from the elements' crystals and molecules, whose runs had their own cutoff and k-meshes, with no correction. The electrons' responses are plain r²SCAN's. The spectrum is of independent electrons on a finer mesh, with the empty bands raised by HSE06's shift. Tauc's line is fitted where α is 30,000 to 200,000 per cm, and no gap is given where it ends well below the cells' lowest transitions. The index is at 633 nm, from ε∞ in a finite field, with that spectrum's dispersion.", "check_against_measurements": {"summary": "Against measurements on dense films and bulk glasses of oxides and oxynitrides, this method's mean error, and its root-mean-square error in a change, were: density 1% low and 5% (45 cases); Young's modulus 18% low and 21% (29 cases); index 1% high and 3% (34 cases); dielectric constant κ 3% low and 37% (76 cases); Tauc gap 13% low and 23% (31 cases, and 1 with no value). Over amorphous materials of all sorts, they were 1% high and 2% for 50 bond lengths, and 1% high and 13% for 53 coordination numbers. No formation energy or thermal conductivity was compared.", "properties": {"density": {"bar": "met", "least_change_taken_as_resolved": "12%"}, "Young's modulus": {"bar": "missed, with an error in a change of 21% (23% among films), against a bar of 11% and 64% for predicting no change", "least_change_taken_as_resolved": "26%"}, "refractive index": {"bar": "missed, with an error in a change of 4.1% among films, against a bar of 3.5% and 19% for predicting no change", "least_change_taken_as_resolved": "7%"}, "dielectric constant κ": {"bar": "missed, with an error in a change of 37% (45% among films), against a bar of 15% and 90% for predicting no change", "least_change_taken_as_resolved": "57%"}, "Tauc gap": {"bar": "missed, with an error in a change of 23%, against a bar of 9% and 39% for predicting no change", "least_change_taken_as_resolved": "26%"}, "mean bond length": {"bar": "missed, with an error in a change of 2.7% among films, against a bar of 2% and 22% for predicting no change", "least_change_taken_as_resolved": "4%"}, "mean coordination number": {"bar": "missed, with an error in a change of 13% (15% among films), against a bar of 10% and 69% for predicting no change", "least_change_taken_as_resolved": "17%"}}}, "known_limit": "In the comparison with measurements, five of nine films with much La or Zr had a calculated κ of 1.6 to 1.8 times the measured one, though two of LaLuO₃ had a third too little. So a rise in κ that comes from adding either may not be real.", "atoms_in_the_cell": {"Al": 11, "La": 13, "O": 64, "Zr": 14}, "density_g_per_cm3": 5.291, "youngs_modulus_gpa": 121.148, "mean_coordination": 6.237, "mean_bond_length_angstrom": 2.225, "formation_energy_ev_per_atom": -3.585, "static_dielectric_constant": 19.543, "refractive_index": 2.019, "tauc_gap_ev": 5.304, "bulk_modulus_gpa": 92.5, "shear_modulus_gpa": 47.26, "electronic_dielectric_constant": 3.96, "hse06_gap_between_levels_at_gamma_ev": 4.695, "failures": [], "structure_from_the_learned_potential": {"cubic_cell_side_angstrom": 11.142, "positions_angstrom": {"Al": [[7.286, 8.769, 9.169], [4.959, 2.604, 3.564], [4.0, 2.54, 10.445], [9.743, 8.979, 6.883], [6.9, 9.853, 6.176], [6.828, 2.205, 1.063], [0.137, 9.421, 1.524], [6.459, 1.629, 6.242], [10.528, 1.747, 4.626], [1.771, 3.515, 0.287], [5.859, 6.794, 10.418]], "La": [[4.432, 8.232, 7.581], [2.011, 7.688, 4.03], [7.249, 3.672, 9.015], [10.077, 8.02, 10.125], [1.237, 10.485, 6.155], [4.359, 4.95, 5.73], [7.879, 4.041, 4.605], [3.426, 8.533, 0.662], [1.946, 0.986, 2.736], [4.425, 5.279, 1.995], [7.01, 9.388, 1.273], [7.878, 5.905, 1.312], [1.319, 0.44, 10.199]], "O": [[8.052, 2.169, 6.64], [5.701, 2.179, 10.804], [0.067, 5.1, 7.094], [0.379, 0.394, 4.307], [10.266, 5.68, 10.923], [5.482, 7.288, 1.032], [8.737, 6.127, 5.321], [9.909, 10.75, 6.743], [2.406, 8.401, 6.423], [3.294, 6.107, 7.574], [3.629, 0.286, 6.143], [0.442, 3.01, 3.84], [5.38, 9.107, 5.572], [9.876, 10.02, 0.635], [3.919, 3.482, 8.84], [5.147, 9.785, 10.526], [9.194, 4.677, 2.675], [0.687, 4.146, 1.451], [5.884, 6.822, 6.082], [0.098, 6.29, 3.514], [10.734, 2.376, 6.255], [0.778, 8.091, 0.459], [11.081, 8.984, 3.202], [7.328, 0.534, 1.108], [8.67, 8.275, 8.16], [6.83, 4.661, 6.952], [1.63, 0.847, 7.927], [1.914, 5.778, 5.428], [7.74, 7.952, 3.096], [5.211, 9.243, 2.952], [10.85, 1.511, 0.794], [7.59, 7.701, 10.714], [6.35, 5.126, 10.706], [6.133, 3.094, 2.365], [1.275, 3.823, 9.79], [8.214, 8.776, 5.757], [6.435, 9.921, 7.923], [1.65, 10.384, 1.194], [4.315, 1.047, 3.177], [8.462, 2.805, 0.626], [2.594, 3.191, 6.344], [4.157, 6.727, 3.98], [7.736, 10.187, 10.152], [2.571, 1.962, 0.435], [3.993, 6.896, 10.082], [5.587, 1.51, 7.764], [6.451, 5.598, 3.457], [1.136, 6.365, 9.127], [10.83, 8.013, 5.719], [2.653, 10.07, 4.001], [3.802, 0.921, 9.527], [3.699, 3.799, 3.628], [6.538, 0.175, 5.299], [9.719, 7.312, 1.711], [0.103, 8.648, 8.06], [7.839, 1.338, 9.297], [9.153, 2.095, 3.609], [5.707, 2.794, 5.151], [3.407, 4.238, 0.085], [8.795, 5.594, 8.584], [2.401, 6.653, 1.818], [10.328, 0.333, 9.392], [9.751, 3.033, 8.963], [6.251, 7.324, 8.703]], "Zr": [[0.977, 4.022, 5.591], [0.316, 6.236, 1.499], [10.631, 4.77, 9.093], [1.083, 7.003, 7.153], [9.577, 1.384, 7.73], [6.003, 0.283, 9.51], [2.925, 5.288, 9.352], [9.081, 0.668, 10.959], [3.417, 1.702, 7.57], [10.069, 3.03, 2.019], [4.524, 10.583, 4.388], [5.996, 7.549, 4.131], [9.683, 7.589, 3.901], [7.731, 6.484, 7.037]]}}, "structure_relaxed_by_dft": {"cubic_cell_side_angstrom": 11.139, "positions_angstrom": {"Al": [[7.272, 8.779, 9.174], [4.95, 2.613, 3.565], [4.004, 2.556, 10.433], [9.743, 8.97, 6.881], [6.924, 9.859, 6.166], [6.812, 2.216, 1.055], [0.131, 9.427, 1.53], [6.45, 1.636, 6.241], [10.513, 1.727, 4.62], [1.773, 3.516, 0.302], [5.851, 6.802, 10.425]], "La": [[4.438, 8.26, 7.624], [2.015, 7.688, 4.03], [7.233, 3.663, 9.007], [10.074, 8.018, 10.126], [1.233, 10.474, 6.146], [4.373, 4.962, 5.742], [7.884, 4.032, 4.628], [3.458, 8.558, 0.668], [1.956, 0.995, 2.74], [4.42, 5.285, 2.01], [7.095, 9.379, 1.299], [7.881, 5.87, 1.298], [1.3, 0.471, 10.213]], "O": [[8.039, 2.188, 6.646], [5.704, 2.186, 10.783], [0.082, 5.082, 7.09], [0.38, 0.384, 4.302], [10.261, 5.677, 10.924], [5.505, 7.289, 1.048], [8.735, 6.115, 5.345], [9.887, 10.747, 6.73], [2.419, 8.412, 6.44], [3.303, 6.122, 7.585], [3.616, 0.28, 6.135], [0.431, 2.976, 3.807], [5.401, 9.118, 5.573], [9.844, 10.022, 0.666], [3.924, 3.494, 8.829], [5.118, 9.69, 10.355], [9.202, 4.682, 2.696], [0.686, 4.15, 1.455], [5.881, 6.846, 6.099], [0.105, 6.25, 3.517], [10.716, 2.392, 6.237], [0.769, 8.103, 0.461], [11.099, 8.953, 3.202], [7.293, 0.539, 1.085], [8.655, 8.274, 8.155], [6.792, 4.667, 6.958], [1.617, 0.842, 7.926], [1.921, 5.788, 5.439], [7.755, 7.921, 3.107], [5.264, 9.26, 2.941], [10.846, 1.525, 0.788], [7.586, 7.705, 10.709], [6.345, 5.126, 10.705], [6.115, 3.105, 2.358], [1.278, 3.804, 9.795], [8.228, 8.768, 5.742], [6.466, 9.927, 7.906], [1.636, 10.395, 1.184], [4.314, 1.053, 3.184], [8.446, 2.815, 0.632], [2.582, 3.193, 6.338], [4.162, 6.745, 3.977], [7.729, 10.191, 10.158], [2.588, 1.971, 0.454], [3.992, 6.9, 10.098], [5.575, 1.495, 7.755], [6.437, 5.58, 3.493], [1.123, 6.359, 9.128], [10.831, 7.999, 5.723], [2.67, 10.053, 3.967], [3.794, 0.942, 9.528], [3.674, 3.795, 3.622], [6.545, 0.186, 5.297], [9.718, 7.306, 1.712], [0.093, 8.641, 8.054], [7.829, 1.328, 9.276], [9.138, 2.086, 3.606], [5.692, 2.801, 5.154], [3.41, 4.24, 0.084], [8.8, 5.579, 8.58], [2.409, 6.662, 1.804], [10.311, 0.312, 9.392], [9.756, 3.012, 8.984], [6.256, 7.311, 8.709]], "Zr": [[0.976, 4.027, 5.553], [0.325, 6.234, 1.497], [10.631, 4.758, 9.091], [1.094, 6.991, 7.15], [9.576, 1.388, 7.72], [5.988, 0.288, 9.489], [2.922, 5.289, 9.356], [9.066, 0.679, 10.949], [3.399, 1.705, 7.557], [10.07, 3.029, 2.03], [4.536, 10.576, 4.387], [6.004, 7.556, 4.141], [9.691, 7.556, 3.908], [7.715, 6.486, 7.056]]}}, "run_times": ["melt and quench on the learned potential PET-MAD-S 1.6 (with VASP's single points, to correct its pressure), 6 runs (102 atoms): 6,292 to 11,550 s each on 4 vCPUs (AMD EPYC).", "r²SCAN+rVV10 relaxation in VASP, 6 runs (102 atoms): 266 to 843 s each on 16 vCPUs (AMD EPYC, Intel Xeon).", "r²SCAN response to a field in VASP, 4 runs (102 atoms): 1,581 to 3,313 s each on 16 vCPUs (AMD EPYC, Intel Xeon).", "r²SCAN+rVV10 force constants in VASP, 4 runs (102 atoms): 683 to 1,119 s each on 16 vCPUs (AMD EPYC, Intel Xeon).", "r²SCAN+rVV10 elastic constants in VASP, 6 runs (102 atoms): 831 to 1,557 s each on 16 vCPUs (AMD EPYC, Intel Xeon).", "HSE06 levels in VASP, 4 runs (102 atoms): 249 to 559 s each on 16 vCPUs (AMD EPYC, Intel Xeon).", "r²SCAN optical spectrum in VASP, 4 runs (102 atoms): 786 to 1,486 s each on 16 vCPUs (AMD EPYC, Intel Xeon)."]}